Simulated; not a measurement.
{"formula": "SrLaRh2Ga4", "space_group": "Amm2", "property": "plasma frequency and Fermi velocity", "method": {"name": "r²SCAN", "program": "The DFT code and BoltzTraP2 26.3.1", "known_error": "In our tests on 28 metals, its plasma frequencies missed the measured ones by 13% in the median and were mostly too high, most of all in the magnets Fe and FeSn, at 1.7 and 2.6 times the measured."}, "notes": ["BoltzTraP2 interpolated the bands from 3860 irreducible k-points. The sums over the Fermi surface are at 300 K, without spin–orbit coupling. The plasma frequency is Drude's, unscreened. All electrons are taken to have one mean free path λ, which isn't calculated. Correlations that make electrons heavier are left out."], "structure": {"cell": {"a": 7.329, "b": 4.188, "c": 10.702}, "sites": [["Sr", "2a", 0, 0, 0], ["La", "2b", 0.5, 0, 0.112], ["Rh", "2a", 0, 0, 0.2727], ["Rh", "2b", 0.5, 0, 0.847], ["Ga", "4c", 0.193, 0, 0.7237], ["Ga", "4c", 0.3045, 0, 0.3882]], "relaxed_in": "r²SCAN", "starting_structure": "a calculated one from the Open Quantum Materials Database"}, "values": {"plasma_frequency_eV": 3.88, "rms_fermi_velocity_1e5_m_per_s": 5.09, "resistivity_times_mean_free_path_1e-16_ohm_m2": 17.4, "lowest_plasma_frequency_eV": 3.44, "highest_plasma_frequency_eV": 4.28, "resistivity_times_mean_free_path_along_best_axis_1e-16_ohm_m2": 14.9, "resistivity_times_mean_free_path_along_worst_axis_1e-16_ohm_m2": 21.0}, "ground_state": {"method": "r²SCAN", "program": "dft", "energy_above_hull_meV_per_atom": 61, "magnetic_order": "none"}, "notes_on_the_results": {"notes": ["The plasma frequency is 4.28 eV along b, 3.88 along a and 3.44 along c, with a root mean square of 3.88. On their own k-mesh, these sums have 0.46 states per eV and atom at the Fermi level.", "The resistivity times λ is 14.9 × 10⁻¹⁶ Ω m² along b, 17.3 along a and 21.0 along c, with a harmonic mean of 17.4."]}, "run_times": {"this_property": ["r²SCAN single point with band energies (8 atoms, 300 k-points, bands at 102 k-points): 39 s on 4 vCPUs (AMD EPYC).", "r²SCAN single point with band energies, 9 runs (8 atoms, 300 k-points): from 16 s (bands at 228 k-points) to 53 s (bands at 1,930 k-points) on 16 vCPUs, summing to 4.4 min.", "BoltzTraP2, band interpolation and Boltzmann transport, 4 runs (8 atoms, 5 bands): from 4 s (102 irreducible k-points) to 12 s (1,463 irreducible k-points) on 4 vCPUs (Intel Xeon), summing to 25 s.", "BoltzTraP2, band interpolation and Boltzmann transport (8 atoms, 5 bands, 3,860 irreducible k-points): 78 s on 32 vCPUs (AMD EPYC).", "Together these used 1.9 vCPU-hours."]}}